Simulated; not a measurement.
{"formula": "YAu9Zn3", "space_group": "C2/m", "property": "orbital make-up of the electronic states", "method": {"name": "r²SCAN, with Löwdin's projections of the states", "program": "our DFT code", "known_error": "In our tests on 61 crystals, our DFT code and VASP agreed within 0.05 eV on a centre and 1 point on a share nine times in ten, but another choice of orbitals often changes a share by 10 to 60% of itself, and typically moves a centre by 0.1 eV, or by 0.3 for an early metal's d and 0.7 for a metal's p."}, "notes": ["Our DFT code projects the states on free atoms' orbitals, made orthogonal by Löwdin's method, and our own script averages over energy, so counts and shares are approximate.", "A shell's centre is the mean energy of the middle 80% of its filled states, over all its element's atoms, and its marks are the means around their 10% and 90% points. Its count includes its share of the bonds, so a formally empty shell has one too.", "In our tests against measurement (in arXiv:1505.05245 and arXiv:2007.11150), r²SCAN put the d states of Zn and Cd 1.6 to 3.2 eV too high.", "Energies are from the Fermi level, and states are counted down to −12 eV, or −17 for Y 4d and Zn 3d. A shell may have gaps between its marks, so its centre is a mean and needn't be a level. Weight in a distant band can pull a mark far out, and the centre too.", "Densities of states are of both spins, and are converged to about 5%, except beside narrow peaks and in dips. Those at the Fermi level are averaged over about 0.1 eV, so beside a steep edge they take in its tail.", "The d shell of Y is wide enough to take in part of the neighbours' states, so its weight in the filled states and at the Fermi level can be too high.", "These states are calculated without spin–orbit coupling, which would split Au 5d."], "caution": "Some of these results are doubtful; see the notes after them.", "structure": {"cell": {"a": 5.302, "b": 13.197, "c": 6.975, "beta": 108.96}, "sites": [["Y", "2a", 0, 0, 0], ["Au", "2c", 0, 0, 0.5], ["Au", "8j", 0.0789, 0.3923, 0.2112], ["Au", "8j", 0.1386, 0.1757, 0.3272], ["Zn", "2d", 0, 0.5, 0.5], ["Zn", "4e", 0.25, 0.25, 0]], "relaxed_in": "r²SCAN", "starting_structure": "a calculated one from the Alexandria database"}, "values": {"filled_shells": {"Y 4d": {"electrons_per_atom": 2.1, "centre_eV": -3.22, "lower_mark_eV": -6.9, "upper_mark_eV": -0.3}, "Au 5d": {"electrons_per_atom": 9.8, "centre_eV": -4.72, "lower_mark_eV": -6.6, "upper_mark_eV": -3.0}, "Zn 3d": {"electrons_per_atom": 10.0, "centre_eV": -7.83, "lower_mark_eV": -8.3, "upper_mark_eV": -6.6}}, "states_at_the_fermi_level_per_eV_per_atom": 0.32, "mean_states_per_eV_per_atom_in_ranges_from_the_fermi_level": {"−1.5 to 0 eV": 0.29, "−0.3 to 0 eV": 0.3, "0 to 0.3 eV": 0.34, "0 to 1.5 eV": 0.34}, "shares_at_the_fermi_level_percent": {"Y 4d": 18, "Au 5d": 16, "Zn 3d": 1, "the rest": 65}, "states_at_the_fermi_level_per_eV_per_atom_of_its_element": {"Y 4d": 0.77, "Au 5d": 0.075, "Zn 3d": 0.007}}, "ground_state": {"method": "r²SCAN", "program": "our DFT code", "energy_above_hull_meV_per_atom": 13, "magnetic_order": "none"}, "notes_on_the_results": {"notes": ["Within 1.5 eV of the Fermi level the density of states, per eV and atom and averaged over about 0.1 eV, is highest (0.38) at +0.65 eV. Within 1.5 eV of the Fermi level it is lowest (0.27) at −1.00 eV.", "The rest of the states lies in shells that aren't named, such as most elements' outer s, or in no orbital, as between the atoms. At the Fermi level it is so large that the named shells are a poor description. Most metals' empty p shells aren't projected on, so their neighbours' counts and shares take in part of that weight."]}, "run_times": {"this_property": ["Our DFT code, r²SCAN single point with density of states (13 atoms, 384 k-points, 1,960-point k-mesh for the density of states): 71 s on 16 vCPUs (AMD EPYC)."]}}